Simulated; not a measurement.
{"formula": "Sr6Si2ON", "space_group": "Fm-3m", "property": "magnetic ground state among collinear orders", "method": {"name": "r²SCAN+rVV10", "program": "dft", "known_error": "On metals with no moment on V to Ni or in an f shell in our tests, it told rightly whether a magnet has a net moment or is an antiferromagnet in 4 of 7, gave moments to 7 of 18 that have no magnetic order, and made weak magnets' moments several times too large. Its competing phases and elements may have used any of our builds. Put on one zero, their energies agreed within 0.13 meV per atom in nine of ten, but about one magnetic run in fifty ended in another state."}, "structure": {"cell": {"a": 10.127}, "sites": [["Sr", "24e", 0.2514, 0, 0], ["Si", "8c", 0.25, 0.25, 0.25], ["O", "4a", 0, 0, 0], ["N", "4b", 0.5, 0.5, 0.5]], "relaxed_in": "r²SCAN+rVV10", "starting_structure": "a calculated one from the Alexandria database"}, "values": {"magnetic_order": "none", "kind_of_order_is_decided_in_this_method": true, "net_moment_μB_per_formula_unit": 0.0}, "ground_state": {"method": "r²SCAN+rVV10", "program": "dft", "energy_above_hull_meV_per_atom": 64}, "notes_on_the_results": {"notes": ["No lower state came from starting with parallel or opposed spins. The first, coarse run had moments, which died in the relaxation."]}}